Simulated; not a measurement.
{"formula": "C6H13NO4", "space_group": "P2/c", "property": "effective masses", "method": {"name": "r²SCAN+rVV10 without spin–orbit coupling or phonons, as the bare bands' conductivity masses, averaged over each edge's carriers at 300 K", "program": "The DFT code and BoltzTraP2 26.3.1", "known_error": "We have no test on bands as narrow as its holes', whose masses depend strongly on the functional, and whose real carriers often hop as small polarons, while in our tests the electrons' masses of 12 semiconductors were 8% off HSE06's."}, "notes": ["A carrier's mass is the harmonic mean over directions.", "The distance to the next band is the least at one k-point, among the states within 0.1 eV of the edge.", "Values are capped at 50 mₑ. A heavier mass is only rough, and the interpolation's noise can make it far too light.", "Coordinates of k are in the reciprocal axes of the conventional cell.", "The remaining notes are on the crystal's structure and ground state.", "The gap in r²SCAN+rVV10 is typically 20 to 30% too narrow, by our tests."], "caution": "The crystal's structure or ground state is in some doubt; see the notes after the results.", "structure": {"cell": {"a": 6.652, "b": 5.51, "c": 13.325, "beta": 117.97}, "sites": [["C", "4g", 0.0437, 0.3735, 0.0265], ["C", "4g", 0.3398, 0.2517, 0.8842], ["C", "4g", 0.3972, 0.0995, 0.8069], ["H", "2a", 0, 0, 0], ["H", "4g", 0.2211, 0.398, 0.838], ["H", "4g", 0.2605, 0.137, 0.9225], ["H", "4g", 0.2481, 0.0124, 0.7393], ["H", "4g", 0.3765, 0.3635, 0.6908], ["H", "4g", 0.4934, 0.3311, 0.9524], ["H", "4g", 0.4791, -0.0414, 0.6463], ["O", "4g", 0.0813, 0.1977, 0.5336], ["O", "4g", 0.2187, 0.3565, 0.1178], ["N", "2f", 0.5, 0.7494, 0.25]], "relaxed_in": "r²SCAN+rVV10", "starting_structure": "a measured one from the Crystallography Open Database"}, "values": {"electron_mass_mₑ": 2.8, "electron_masses_by_direction_mₑ": {"along b": 1.6, "at 26° from the normal to the bc plane": 3.5, "at 6° from [10−1]": 6.5}, "electron_density_of_states_mass_mₑ": 2.8, "effective_density_of_conduction_states_at_300_K_per_cm3": 1.2e+20, "conduction_bottom_at": "zone-boundary point k = (0.5, 0, 0)", "distance_to_the_next_conduction_band_eV": 0.0, "hole_mass_mₑ": 4.0, "hole_masses_by_direction_mₑ": {"along b": 1.6, "at 29° from [101]": 8.1, "at 11° from [10−1]": "over 50"}, "hole_density_of_states_mass_mₑ": 6.3, "effective_density_of_valence_states_at_300_K_per_cm3": 3.9e+20, "valence_top_at": "zone-boundary point k = (0.5, 0.5, 0)", "distance_to_the_next_valence_band_eV": 0.0}, "ground_state": {"method": "r²SCAN+rVV10", "program": "dft", "energy_above_hull_meV_per_atom": 110, "magnetic_order": "none"}, "notes_on_the_results": {"notes": ["Holes, whose edge lies at the zone-boundary point k = (0.5, 0.5, 0): 1.63 mₑ along b, 8.08 at 29° from [101] and 170 at 11° from [10−1], with a harmonic mean of 4.03. Their density-of-states mass, with all bands and valleys, is 6.26 mₑ. At the edge's own wavevector, the next band lies 0.08 eV lower. Among the states within 0.1 eV of the edge, that vertical distance falls to zero.", "The remaining notes are on the crystal's structure and ground state.", "Its volume ends 8% smaller than in the measured structure from which it began. The calculation leaves out thermal and zero-point expansion.", "Learned potentials relaxed some other structures of this formula and put them higher, and DFT didn't calculate them, so one may still be lower."]}, "run_times": {"this_property": ["r²SCAN+rVV10 single point with band energies, 5 runs (48 atoms, 24 k-points): from 10 s (bands at 39 k-points) to 31 s (bands at 275 k-points) on 16 vCPUs (AMD EPYC), summing to 2.0 min.", "BoltzTraP2, band interpolation and Boltzmann transport (48 atoms, 4 bands, 535 irreducible k-points): 4 s on 4 vCPUs (AMD EPYC).", "Together these used 33 vCPU-minutes."]}}